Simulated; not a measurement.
{"formula": "Bi2O2Se", "space_group": "I4/mmm", "property": "the electronic and static permittivities, Born charges and optical vibrations at Γ", "method": {"name": "the dielectric response, starting from the crystal as relaxed in r²SCAN+D3", "program": "our DFT code", "run_in": "r²SCAN+D3", "as_run": ["Our DFT code calculated the response to a field and the vibrations at Γ by perturbation theory in r²SCAN+D3, for the relaxed crystal."], "by_quantity": ["birefringence: r²SCAN+D3, of the electrons alone, at long wavelengths; in size", "refractive index: r²SCAN+D3, of the electrons alone, at long wavelengths"], "in_general": "Perturbation theory gives the electronic permittivity and, except in most magnets, the Born charges. Where it can't take the ground state's functional, another stands in. Harmonic vibrations give the ions' part. Against measurements, r²SCAN's electronic permittivity was typically 5% off (HSE06's 2%), at worst 31% high or 66% low, and the top frequency 3%. Across 120 crystals, r²SCAN's static permittivity was typically 4% off below 20, and 21% above. Our DFT code gives the electrons' response and force constants. A repeat uses VASP. Our own scripts take slopes where runs give only forces or Berry phases, impose symmetry and sum rules, find the modes, and apply Gonze and Lee's formulas."}, "notes": ["Our DFT code calculated the response to a field and the vibrations at Γ by perturbation theory in r²SCAN+D3, for the relaxed crystal."], "structure": {"cell": {"a": 3.876, "c": 12.19}, "sites": [["Bi", "4e", 0, 0, 0.3532], ["O", "4d", 0, 0.5, 0.25], ["Se", "2a", 0, 0, 0]], "relaxed_in": "r²SCAN+D3", "starting_structure": "a calculated one from the Materials Project"}, "values": {"electronic_permittivity": 10.94, "static_permittivity": 267.8, "refractive_index": 3.308, "birefringence": 0.417, "lowest_optical_vibration_at_Γ_in_cm⁻¹": 37, "highest_vibration_at_Γ_without_the_longitudinal_shift_in_cm⁻¹": 442, "highest_vibration_at_Γ_with_the_longitudinal_shift_in_cm⁻¹": 520}, "notes_on_the_results": {"notes": ["Electronic permittivity ε∞, with the ions held: 11.84 in the plane of a and b and 9.14 along c, with a mean of 10.94. Well below the gap and above the vibrations, the mean gives a refractive index of 3.308, and the birefringence is 0.417, with the lower index for a field along c.", "Born charges in e, as means over directions: Bi +5.91, O −3.96, Se −3.89 (principal values −4.28, −4.28 and −3.10).", "Static permittivity, with the ions free and the cell held: 343 in the plane of a and b and 118 along c, with a mean of 268. Of the 257 that the ions add to the mean, 212 comes from the vibration at 37 cm⁻¹ (kinetic energy 79% Se and 18% Bi) and 34.1 from that at 54 cm⁻¹ (79% Se and 18% Bi). The polar vibrations' mean frequency, weighted by what each adds and taken over inverse squares, is 40 cm⁻¹.", "Optical vibrations at Γ, without the longitudinal shift, in cm⁻¹: 37* (×2), 54*, 66 (×2), 168, 266* (×2), 369, 392*, 442 (×2). Those marked * are infrared-active. The lowest one's kinetic energy is 79% Se and 18% Bi, and the highest one's 100% O. With the field that a long polar wave brings, the highest frequency in any direction is 520 cm⁻¹, and that vibration's kinetic energy is 93% O."]}, "run_times": {"this_calculation": ["Our DFT code, r²SCAN+D3 DFPT Γ-point phonons, permittivity and Born charges with their ground state (5 atoms, 147 k-points, 384-point k-mesh for the field's response in a reduced basis): 3.0 min on 4 vCPUs (AMD EPYC).", "Our DFT code, r²SCAN+D3 DFPT Γ-point phonons, permittivity and Born charges with their ground state (5 atoms, 800 k-points, 1,600-point k-mesh for the field's response in a reduced basis, 2,240-point k-mesh for the sum of the electric susceptibility): 4.0 min on 16 vCPUs (AMD EPYC).", "Together these used 77 vCPU-minutes."]}}